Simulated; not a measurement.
{"formula": "Rb3Cu2NiF9", "space_group": "P-3m1", "property": "band gap", "method": {"name": "HSE06, without phonons or spin–orbit coupling", "program": "dft", "known_error": "In our tests on 44 magnetic insulators of 3d metals, HSE06 missed the measured gap, mostly an edge of absorption, by 0.7 eV on average, and was usually too wide."}, "notes": ["The least direct gap is taken within one spin.", "HSE06's band edges were sought on its k-mesh, at points where the ground state's bands lie at or near their edges, and where its own levels pointed to a narrower gap. So a place that symmetry doesn't fix is usually taken from those bands, and is only rough.", "HSE06 can hold up moments and open a false gap in a compound that is really a metal, as many with one d electron or a mixed valence are.", "Excitations within a partly filled d shell can absorb light far below this gap.", "Coordinates of k are in the reciprocal axes of the conventional cell.", "The remaining notes are on the crystal's structure and ground state.", "r²SCAN+U can choose the wrong magnetic order, or give one to a crystal that really has none."], "caution": "Some of these results are doubtful; see the notes after them.", "values": {"band_gap_eV": 3.07, "gap_type": "indirect", "valence_top_at": "near k = (0.2, 0, 0)", "conduction_bottom_at": "near k = (0.4, 0, 0)", "least_direct_gap_eV": 3.13, "least_direct_gap_at": "near k = (0.4, 0, 0)", "sizes_of_the_largest_moments_within_atomic_spheres_μB": {"Ni": 1.75, "Cu": 0.85}}, "structure": {"cell": {"a": 5.759, "c": 7.051}, "sites": [["Rb", "1a", 0, 0, 0], ["Rb", "2d", "1/3", "2/3", 0.3349], ["Cu", "2d", "1/3", "2/3", 0.8352], ["Ni", "1b", 0, 0, 0.5], ["F", "3e", 0.5, 0, 0], ["F", "6i", 0.1657, 0.8343, 0.6666]], "relaxed_in": "r²SCAN+U (U = 2.4 eV on Ni)", "starting_structure": "a calculated one from the Alexandria database"}, "ground_state": {"method": "r²SCAN+U", "program": "dft", "energy_above_hull_meV_per_atom": 30, "band_gap_eV": 0.0, "magnetic_order": "ferrimagnetic"}, "notes_on_the_results": {"notes": ["Those differ slightly, which adds to the error of any difference between the runs, and can by itself fail a check.", "At their nearest, the two edges' k-points lie 0.25 Å⁻¹ apart.", "Both edges belong to the spin of the negative moments.", "HSE06's state is the lower of two that were found with the d or f orbitals filled differently, by 78 meV per atom.", "The structure was relaxed as a metal's, since r²SCAN+U leaves it no gap.", "The remaining notes are on the crystal's structure and ground state.", "The Cu ions lie on a symmetry axis and, by a rough count from the net moment, may have their d level partly filled, and no run started from a Jahn–Teller distortion that alternates from ion to ion. So r²SCAN+U could have missed a gap that needs such a distortion, or an order of the orbitals or charges.", "The crystal comes out as a metal with its U, which suits insulators: a U favours moments, and an order of charges or orbitals that would open a gap can be missed."]}, "run_times": {"this_property": ["HSE06 single point with band energies (15 atoms, 100 k-points, bands at 7 k-points, spin-polarised): 2.5 min on 16 vCPUs (AMD EPYC).", "PBEsol+U single point, 6 runs (15 atoms, 18 k-points, spin-polarised): 8 to 19 s each on 4 vCPUs (Intel Xeon), summing to 91 s.", "PBEsol+U search for the lowest filling of the orbitals (15 atoms, 18 k-points, spin-polarised, light settings): 2.6 min on 4 vCPUs (Intel Xeon).", "HSE06 single point with band energies (15 atoms, 100 k-points, bands at 7 k-points, spin-polarised): 4.2 min on 16 vCPUs (Intel Xeon).", "Together these used 2.1 vCPU-hours."]}}